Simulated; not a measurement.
{"formula": "TlBiMgBr6", "space_group": "P-31c", "property": "effective masses", "method": {"name": "r²SCAN+rVV10 without spin–orbit coupling or phonons, as the bare bands' conductivity masses, averaged over each edge's carriers at 300 K", "program": "The DFT code and BoltzTraP2 26.3.1", "known_error": "Without spin–orbit coupling, masses in compounds of Tl, Pb, Bi, Po or At can be far off, and in our tests on two lead chalcogenides were about four times the measured ones or more."}, "notes": ["A carrier's mass is the harmonic mean over directions.", "The distance to the next band is the least at one k-point, among the states within 0.1 eV of the edge.", "Spin–orbit coupling on its heavy atoms can change the masses markedly.", "The remaining notes are on the crystal's structure and ground state.", "Without spin–orbit coupling, the gap in r²SCAN+rVV10 of a compound of Pb, Bi or Po can be far wider than the real one, as it is in PbTe and Bi₂Te₃.", "With spin–orbit coupling a gap in r²SCAN+rVV10 is usually too narrow, so it needn't be nearer the real one than the gap without."], "values": {"electron_mass_mₑ": 0.91, "electron_masses_by_direction_mₑ": {"in the ab plane": 0.85, "along c": 1.1}, "electron_density_of_states_mass_mₑ": 3.0, "effective_density_of_conduction_states_at_300_K_per_cm3": 1.3e+20, "conduction_bottom_at": "Γ", "distance_to_the_next_conduction_band_eV": 0.0, "hole_mass_mₑ": 1.2, "hole_masses_by_direction_mₑ": {"in the ab plane": 1.2, "along c": 1.1}, "hole_density_of_states_mass_mₑ": 1.1, "effective_density_of_valence_states_at_300_K_per_cm3": 2.8e+19, "valence_top_at": "Γ", "distance_to_the_next_valence_band_eV": 0.22}, "structure": {"cell": {"a": 7.17, "c": 13.883}, "sites": [["Tl", "2b", 0, 0, 0], ["Bi", "2c", "1/3", "2/3", 0.25], ["Mg", "2d", "2/3", "1/3", 0.25], ["Br", "12i", 0.0198, 0.3813, 0.6349]], "relaxed_in": "r²SCAN+rVV10", "starting_structure": "a calculated one from the Alexandria database"}, "ground_state": {"method": "r²SCAN+rVV10", "program": "dft", "energy_above_hull_meV_per_atom": 34, "magnetic_order": "none"}, "run_times": {"this_property": ["r²SCAN+rVV10 single point with band energies, 6 runs (18 atoms, 32 k-points): from 13 s (bands at 17 k-points) to 87 s (bands at 320 k-points) on 16 vCPUs (Intel Xeon), summing to 4.3 min.", "BoltzTraP2, band interpolation and Boltzmann transport (18 atoms, 9 bands, 409 irreducible k-points): 9 s on 4 vCPUs (AMD EPYC).", "Together these used 69 vCPU-minutes."]}}